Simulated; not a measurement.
{"formula": "Rh", "space_group": "P6_3/mmc", "property": "surface energy and work function", "of": {"face": "(1 0 -1 1)", "terminations": ["Rh, with Rh at 0.94 Å and Rh at 1.12 Å beneath it as cut", "Rh, with Rh at 0.19 Å and Rh at 0.38 Å beneath it as cut"]}, "method": {"name": "r²SCAN on a slab", "program": "dft", "known_error": "In our r²SCAN tests, work functions were 0.2 eV too low on average and up to 0.7 (37 faces of 16 crystals), and five elements' mean surface energies within 21% of measurement; compounds' are untested."}, "notes": ["The surface stress is rough: in our test on one face of a metal, it went from 0.8 to 1.9 N/m with the mesh and the thickness.", "The cut breaks 53.2 Rh–Rh (2.69 Å) bonds per nm², for the two new faces together.", "The slab's two sides differ, so its energy and stress are their means, and any pair of numbers is in the order of the terminations.", "The slab is bare and stoichiometric. A learned potential (PET-OMat) chose its cut and starting positions, from which r²SCAN relaxed it, with its middle held. A reconstruction may have been missed, and no other thickness was tried."], "caution": "The crystal's structure or ground state is in some doubt; see the notes after the results.", "values": {"mean_surface_energy_J_per_m2": 2.44, "work_function_eV": [4.98, 4.99], "mean_tensile_surface_stress_averaged_over_directions_N_per_m": 2.5, "outer_atoms_move_out_from_slab_middle_A": [{"Rh": -0.16}, {"Rh": -0.14}]}, "measured": ["Measured on Rh (Fm-3m): work function 4.98 eV (thermionic emission).", "Measured on Rh (phase not stated): work function 4.8 eV (Richardson constant also fitted, thermionic emission).", "Measured on Rh (fcc, Fm-3m): work function 4.75 eV (polycrystal)."], "structure": {"cell": {"a": 2.689, "c": 8.776}, "sites": [["Rh", "2a", 0, 0, 0], ["Rh", "2c", "1/3", "2/3", 0.25]], "relaxed_in": "r²SCAN", "starting_structure": "a calculated one from the Alexandria database", "slab": {"atoms": 28, "thickness_A": 15.8, "surface_cell": {"a": 2.69, "b": 9.18, "gamma": 81.6}}}, "ground_state": {"method": "r²SCAN", "program": "dft", "energy_above_hull_meV_per_atom": 22, "magnetic_order": "none"}, "notes_on_the_results": {"notes": ["Another cut of this face gives 2.44 J/m².", "The remaining notes are on the crystal's structure and ground state.", "Another structure of this formula, a measured one (COD 9008482) in space group Fm-3m, lies 22 meV per atom below the crystal."]}, "run_times": {"this_property": ["The learned potential PET-OMat, first guess at the structure, which DFT may not use (4 atoms): 6 s on 4 vCPUs (AMD EPYC).", "The learned potential PET-OMat, screening and relaxations of candidate slabs, 3 runs (at most 112 atoms): from 21 s (1 face) to 84 s (14 faces) on 16 vCPUs (AMD EPYC), summing to 2.2 min.", "r²SCAN relaxation in a fixed cell (8 atoms, 196 k-points, cell with vacuum, 3 steps): 28 s on 4 vCPUs (Intel Xeon).", "r²SCAN relaxation in a fixed cell, 3 runs (cell with vacuum): from 59 s (28 atoms, 70 k-points, 5 steps) to 3.0 min (56 atoms, 28 k-points, 6 steps) on 16 vCPUs (Intel Xeon), summing to 5.8 min.", "r²SCAN single point, 5 runs: from 12 s (4 atoms, 3,528 k-points) to 2.3 min (8 atoms, 1,827 k-points) on 4 vCPUs (Intel Xeon), summing to 6.6 min.", "r²SCAN single point, 3 runs (cell with vacuum): from 30 s (28 atoms, 147 k-points) to 2.2 min (56 atoms, 63 k-points) on 16 vCPUs, summing to 3.6 min.", "Together these used 3.6 vCPU-hours.", "These runs were for 4 cuts of its faces together."]}}